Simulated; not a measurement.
{"series": "Responses to fields and strains: ZrO2 with 2 X on cation sites and 1 anion vacancy, in a cell of 32 formula units, as a (001) film at +2% strain", "what_changes": "the element X", "about": "These values are gathered from the members' own records, and the series may have further members that aren't given here. A pair of members is compared in the methods that have both. The methods disagree on it if two put it in opposite orders, each by more than any stated margin, and it's otherwise too close to tell if one is within that margin. Signs are counted likewise. A percentage is null where the mean size is within the margin. Agreement between methods doesn't show that they're right.", "quantities": [{"quantity": "the polar phase's static permittivity normal to the film", "methods_and_checks": ["DFT, for one domain at 0 K, from structures that the learned potential PET-MAD proposed. Each functional has its own relaxations. Against measurements, the static permittivity of stress-free cells in r²SCAN+rVV10 had errors of −31 to +145% (8 values) in HfO2 and its alloys and −11 to +27% (6 values) in ZrO2 and its alloys."], "members": [{"member": "Al", "note": "In r²SCAN+rVV10 the polar cell lies 26% of the way from the pure phase to the tetragonal phase, so its piezoelectric constants can be far from an undistorted one's.", "r²SCAN+rVV10": 35.0, "PBEsol": 35.6, "LDA": 35.8}, {"member": "Y", "r²SCAN+rVV10": 29.9, "r²SCAN": 31.2, "PBEsol": 30.6, "LDA": 28.2}, {"member": "La", "r²SCAN+rVV10": 30.8, "r²SCAN": 32.4, "PBEsol": 31.8, "LDA": 29.1}, {"member": "Gd", "r²SCAN+rVV10": 31.9, "r²SCAN": 33.0, "PBEsol": 32.0, "LDA": 30.1}, {"member": "Ga", "note": "In r²SCAN the polar cell lies 27% of the way from the pure phase to the tetragonal phase, so its piezoelectric constants can be far from an undistorted one's.", "r²SCAN+rVV10": 35.1, "r²SCAN": 36.4, "PBEsol": 35.2, "LDA": 34.2}, {"member": "Sc", "r²SCAN+rVV10": 29.0, "r²SCAN": 30.1, "PBEsol": 29.9, "LDA": 27.5}, {"member": "In", "r²SCAN+rVV10": 29.2, "r²SCAN": 30.5, "PBEsol": 30.0, "LDA": 27.5}, {"member": "Nd", "r²SCAN+rVV10": 30.6, "r²SCAN": 32.2, "PBEsol": 31.5, "LDA": 28.9}, {"member": "Er", "r²SCAN+rVV10": 29.7, "r²SCAN": 31.0, "PBEsol": 30.4, "LDA": 28.0}, {"member": "Lu", "r²SCAN+rVV10": 29.0, "r²SCAN": 30.2, "PBEsol": 29.7, "LDA": 27.3}], "agreement": {"margin": 0.4, "all methods": {"on_each_member's_sign": {"agree": 10, "disagree": 0}, "on_each_pair's_order": {"agree": 37, "disagree": 0, "too_close_to_tell": 8}}, "PBEsol against r²SCAN+rVV10": {"on_each_member's_sign": {"agree": 10, "disagree": 0}, "on_each_pair's_order": {"agree": 37, "disagree": 0, "too_close_to_tell": 8}, "mean_difference": 0.65, "mean_absolute_difference_as_percent_of_the_mean_size": 2.1, "mean_absolute_difference_in_changes_between_members_as_percent_of_their_mean_size": 13.5}, "LDA against r²SCAN+rVV10": {"on_each_member's_sign": {"agree": 10, "disagree": 0}, "on_each_pair's_order": {"agree": 39, "disagree": 0, "too_close_to_tell": 6}, "mean_difference": -1.36, "mean_absolute_difference_as_percent_of_the_mean_size": 4.9, "mean_absolute_difference_in_changes_between_members_as_percent_of_their_mean_size": 26.2}, "r²SCAN against r²SCAN+rVV10": {"on_each_member's_sign": {"agree": 9, "disagree": 0}, "on_each_pair's_order": {"agree": 31, "disagree": 0, "too_close_to_tell": 5}, "mean_difference": 1.31, "mean_absolute_difference_as_percent_of_the_mean_size": 4.3, "mean_absolute_difference_in_changes_between_members_as_percent_of_their_mean_size": 9.9}}}, {"quantity": "the polar phase's e33, in C/m²", "methods_and_checks": ["DFT, for one domain at 0 K, from structures that the learned potential PET-MAD proposed. Each functional has its own relaxations. Signs are for an axis along the polarisation, as counted from the fluorite structure. This quantity wasn't checked against measurements in HfO2 or ZrO2."], "members": [{"member": "Al", "note": "In r²SCAN+rVV10 the polar cell lies 26% of the way from the pure phase to the tetragonal phase, so its piezoelectric constants can be far from an undistorted one's.", "r²SCAN+rVV10": -1.63, "PBEsol": -1.65, "LDA": -1.8}, {"member": "Y", "r²SCAN+rVV10": -2.08, "r²SCAN": -1.97, "PBEsol": -1.98, "LDA": -2.13}, {"member": "La", "r²SCAN+rVV10": -2.23, "r²SCAN": -2.16, "PBEsol": -2.14, "LDA": -2.27}, {"member": "Gd", "r²SCAN+rVV10": -1.9, "r²SCAN": -1.75, "PBEsol": -1.82, "LDA": -1.98}, {"member": "Ga", "note": "In r²SCAN the polar cell lies 27% of the way from the pure phase to the tetragonal phase, so its piezoelectric constants can be far from an undistorted one's.", "r²SCAN+rVV10": -1.81, "r²SCAN": -1.76, "PBEsol": -1.8, "LDA": -1.96}, {"member": "Sc", "r²SCAN+rVV10": -2.05, "r²SCAN": -1.95, "PBEsol": -1.99, "LDA": -2.12}, {"member": "In", "r²SCAN+rVV10": -1.97, "r²SCAN": -1.88, "PBEsol": -1.9, "LDA": -2.02}, {"member": "Nd", "r²SCAN+rVV10": -2.25, "r²SCAN": -2.16, "PBEsol": -2.14, "LDA": -2.29}, {"member": "Er", "r²SCAN+rVV10": -2.07, "r²SCAN": -1.95, "PBEsol": -1.97, "LDA": -2.12}, {"member": "Lu", "r²SCAN+rVV10": -2.02, "r²SCAN": -1.9, "PBEsol": -1.93, "LDA": -2.08}], "agreement": {"margin": 0.015, "all methods": {"on_each_member's_sign": {"agree": 10, "disagree": 0}, "on_each_pair's_order": {"agree": 40, "disagree": 1, "too_close_to_tell": 4}}, "PBEsol against r²SCAN+rVV10": {"on_each_member's_sign": {"agree": 10, "disagree": 0}, "on_each_pair's_order": {"agree": 41, "disagree": 1, "too_close_to_tell": 3}, "mean_difference": 0.069, "mean_absolute_difference_as_percent_of_the_mean_size": 3.6, "mean_absolute_difference_in_changes_between_members_as_percent_of_their_mean_size": 21.2}, "LDA against r²SCAN+rVV10": {"on_each_member's_sign": {"agree": 10, "disagree": 0}, "on_each_pair's_order": {"agree": 42, "disagree": 0, "too_close_to_tell": 3}, "mean_difference": -0.076, "mean_absolute_difference_as_percent_of_the_mean_size": 3.8, "mean_absolute_difference_in_changes_between_members_as_percent_of_their_mean_size": 22.2}, "r²SCAN against r²SCAN+rVV10": {"on_each_member's_sign": {"agree": 9, "disagree": 0}, "on_each_pair's_order": {"agree": 32, "disagree": 0, "too_close_to_tell": 4}, "mean_difference": 0.1, "mean_absolute_difference_as_percent_of_the_mean_size": 4.9, "mean_absolute_difference_in_changes_between_members_as_percent_of_their_mean_size": 20.9}}}, {"quantity": "the polar phase's d33 with its plane clamped, in pm/V", "methods_and_checks": ["DFT, for one domain at 0 K, from structures that the learned potential PET-MAD proposed. Each functional has its own relaxations. Signs are for an axis along the polarisation, as counted from the fluorite structure. This quantity wasn't checked against measurements in HfO2 or ZrO2."], "members": [{"member": "Al", "note": "In r²SCAN+rVV10 the polar cell lies 26% of the way from the pure phase to the tetragonal phase, so its piezoelectric constants can be far from an undistorted one's.", "r²SCAN+rVV10": -4.58, "PBEsol": -4.85, "LDA": -5.16}, {"member": "Y", "r²SCAN+rVV10": -6.21, "r²SCAN": -5.86, "PBEsol": -6.1, "LDA": -6.39}, {"member": "La", "note": "Its own record lists a doubt. The polar phase's softest strain has a modulus of 52 GPa in r²SCAN+rVV10, 39 GPa in r²SCAN, 48 GPa in PBEsol and 63 GPa in LDA, so the constants d that involve it are uncertain.", "r²SCAN+rVV10": -7.05, "r²SCAN": -6.83, "PBEsol": -6.95, "LDA": -7.2}, {"member": "Gd", "r²SCAN+rVV10": -5.55, "r²SCAN": -5.08, "PBEsol": -5.5, "LDA": -5.79}, {"member": "Ga", "note": "In r²SCAN the polar cell lies 27% of the way from the pure phase to the tetragonal phase, so its piezoelectric constants can be far from an undistorted one's. The polar phase's softest strain has a modulus of 37 GPa in r²SCAN+rVV10, 24 GPa in r²SCAN, 36 GPa in PBEsol and 46 GPa in LDA, so the constants d that involve it are uncertain.", "r²SCAN+rVV10": -5.24, "r²SCAN": -5.19, "PBEsol": -5.46, "LDA": -5.74}, {"member": "Sc", "r²SCAN+rVV10": -5.94, "r²SCAN": -5.64, "PBEsol": -5.99, "LDA": -6.22}, {"member": "In", "r²SCAN+rVV10": -5.68, "r²SCAN": -5.42, "PBEsol": -5.71, "LDA": -5.9}, {"member": "Nd", "r²SCAN+rVV10": -7.02, "r²SCAN": -6.74, "PBEsol": -6.89, "LDA": -7.19}, {"member": "Er", "r²SCAN+rVV10": -6.15, "r²SCAN": -5.78, "PBEsol": -6.05, "LDA": -6.33}, {"member": "Lu", "r²SCAN+rVV10": -5.92, "r²SCAN": -5.55, "PBEsol": -5.88, "LDA": -6.15}], "agreement": {"margin": 0.05, "all methods": {"on_each_member's_sign": {"agree": 10, "disagree": 0}, "on_each_pair's_order": {"agree": 41, "disagree": 1, "too_close_to_tell": 3}}, "PBEsol against r²SCAN+rVV10": {"on_each_member's_sign": {"agree": 10, "disagree": 0}, "on_each_pair's_order": {"agree": 41, "disagree": 0, "too_close_to_tell": 4}, "mean_difference": -0.004, "mean_absolute_difference_as_percent_of_the_mean_size": 1.9, "mean_absolute_difference_in_changes_between_members_as_percent_of_their_mean_size": 17.9}, "LDA against r²SCAN+rVV10": {"on_each_member's_sign": {"agree": 10, "disagree": 0}, "on_each_pair's_order": {"agree": 42, "disagree": 0, "too_close_to_tell": 3}, "mean_difference": -0.273, "mean_absolute_difference_as_percent_of_the_mean_size": 4.6, "mean_absolute_difference_in_changes_between_members_as_percent_of_their_mean_size": 17.4}, "r²SCAN against r²SCAN+rVV10": {"on_each_member's_sign": {"agree": 9, "disagree": 0}, "on_each_pair's_order": {"agree": 33, "disagree": 1, "too_close_to_tell": 2}, "mean_difference": 0.297, "mean_absolute_difference_as_percent_of_the_mean_size": 4.9, "mean_absolute_difference_in_changes_between_members_as_percent_of_their_mean_size": 18.7}}}, {"quantity": "the monoclinic phase's static permittivity normal to the film, with its long axis (when stress-free) in the film's plane and its twofold axis in the film's plane", "methods_and_checks": ["DFT, for one domain at 0 K, from structures that the learned potential PET-MAD proposed. Each functional has its own relaxations. Against measurements, the static permittivity of stress-free cells in r²SCAN+rVV10 had errors of −31 to +145% (8 values) in HfO2 and its alloys and −11 to +27% (6 values) in ZrO2 and its alloys."], "members": [{"member": "Al", "r²SCAN+rVV10": 21.5, "r²SCAN": 21.8, "PBEsol": 22.4, "LDA": 21.2}, {"member": "Y", "r²SCAN+rVV10": 21.5, "r²SCAN": 21.9, "PBEsol": 22.5, "LDA": 21.2}, {"member": "La", "r²SCAN+rVV10": 23.6, "r²SCAN": 24.0, "PBEsol": 24.6, "LDA": 24.0}, {"member": "Gd", "r²SCAN+rVV10": 21.7, "r²SCAN": 22.2, "PBEsol": 22.7, "LDA": 21.4}, {"member": "Ga", "r²SCAN+rVV10": 21.8, "r²SCAN": 22.1, "PBEsol": 22.7, "LDA": 21.5}, {"member": "Sc", "r²SCAN+rVV10": 21.4, "r²SCAN": 21.9, "PBEsol": 22.5, "LDA": 21.2}, {"member": "In", "r²SCAN+rVV10": 21.7, "r²SCAN": 22.2, "PBEsol": 22.8, "LDA": 21.4}, {"member": "Nd", "r²SCAN+rVV10": 22.9, "r²SCAN": 23.2, "PBEsol": 23.6, "LDA": 22.2}, {"member": "Er", "r²SCAN+rVV10": 21.4, "r²SCAN": 21.9, "PBEsol": 22.4, "LDA": 21.2}, {"member": "Lu", "r²SCAN+rVV10": 21.6, "r²SCAN": 22.0, "PBEsol": 22.6, "LDA": 21.3}], "agreement": {"margin": 0.2, "all methods": {"on_each_member's_sign": {"agree": 10, "disagree": 0}, "on_each_pair's_order": {"agree": 18, "disagree": 0, "too_close_to_tell": 27}}, "r²SCAN against r²SCAN+rVV10": {"on_each_member's_sign": {"agree": 10, "disagree": 0}, "on_each_pair's_order": {"agree": 22, "disagree": 0, "too_close_to_tell": 23}, "mean_difference": 0.41, "mean_absolute_difference_as_percent_of_the_mean_size": 1.9, "mean_absolute_difference_in_changes_between_members_as_percent_of_their_mean_size": 13.8}, "PBEsol against r²SCAN+rVV10": {"on_each_member's_sign": {"agree": 10, "disagree": 0}, "on_each_pair's_order": {"agree": 22, "disagree": 0, "too_close_to_tell": 23}, "mean_difference": 0.97, "mean_absolute_difference_as_percent_of_the_mean_size": 4.4, "mean_absolute_difference_in_changes_between_members_as_percent_of_their_mean_size": 16.9}, "LDA against r²SCAN+rVV10": {"on_each_member's_sign": {"agree": 10, "disagree": 0}, "on_each_pair's_order": {"agree": 21, "disagree": 0, "too_close_to_tell": 24}, "mean_difference": -0.25, "mean_absolute_difference_as_percent_of_the_mean_size": 1.5, "mean_absolute_difference_in_changes_between_members_as_percent_of_their_mean_size": 34.2}}}, {"quantity": "the tetragonal phase's static permittivity normal to the film, with its fourfold axis in the film's plane", "methods_and_checks": ["DFT, for one domain at 0 K, from structures that the learned potential PET-MAD proposed. Each functional has its own relaxations. Against measurements, the static permittivity of stress-free cells in r²SCAN+rVV10 had errors of −31 to +145% (8 values) in HfO2 and its alloys and −11 to +27% (6 values) in ZrO2 and its alloys."], "members": [{"member": "Y", "note": "In every method the tetragonal cell has distorted with the cell's own period, and only 8 to 23% of the Hf and Zr that could have eight bonds keep them. That can halve its permittivity.", "r²SCAN+rVV10": 34.8, "r²SCAN": 32.5, "PBEsol": 32.7, "LDA": 36.5}, {"member": "Gd", "note": "In every method the tetragonal cell has distorted with the cell's own period, and only 8 to 23% of the Hf and Zr that could have eight bonds keep them. That can halve its permittivity.", "r²SCAN+rVV10": 34.1, "r²SCAN": 32.6, "PBEsol": 32.4, "LDA": 38.4}, {"member": "Nd", "note": "In every method the tetragonal cell has distorted with the cell's own period, and only 8 to 11% of the Hf and Zr that could have eight bonds keep them. That can halve its permittivity.", "r²SCAN+rVV10": 38.8, "r²SCAN": 36.8}, {"member": "Er", "note": "In every method the tetragonal cell has distorted with the cell's own period, and only 11 to 23% of the Hf and Zr that could have eight bonds keep them. That can halve its permittivity.", "r²SCAN+rVV10": 35.0, "r²SCAN": 32.6, "PBEsol": 32.8, "LDA": 36.7}], "agreement": {"margin": 0.4, "all methods": {"on_each_member's_sign": {"agree": 4, "disagree": 0}, "on_each_pair's_order": {"agree": 3, "disagree": 2, "too_close_to_tell": 1}}, "r²SCAN against r²SCAN+rVV10": {"on_each_member's_sign": {"agree": 4, "disagree": 0}, "on_each_pair's_order": {"agree": 3, "disagree": 0, "too_close_to_tell": 3}, "mean_difference": -2.05, "mean_absolute_difference_as_percent_of_the_mean_size": 5.7, "mean_absolute_difference_in_changes_between_members_as_percent_of_their_mean_size": 21.0}, "PBEsol against r²SCAN+rVV10": {"on_each_member's_sign": {"agree": 3, "disagree": 0}, "on_each_pair's_order": {"agree": 0, "disagree": 0, "too_close_to_tell": 3}, "mean_difference": -2.0, "mean_absolute_difference_as_percent_of_the_mean_size": 5.8, "mean_absolute_difference_in_changes_between_members_as_percent_of_their_mean_size": 55.6}, "LDA against r²SCAN+rVV10": {"on_each_member's_sign": {"agree": 3, "disagree": 0}, "on_each_pair's_order": {"agree": 0, "disagree": 2, "too_close_to_tell": 1}, "mean_difference": 2.57, "mean_absolute_difference_as_percent_of_the_mean_size": 7.4, "mean_absolute_difference_in_changes_between_members_as_percent_of_their_mean_size": 288.9}}}]}